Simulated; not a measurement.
{"formula": "C12H15ClN2OS", "space_group": "P-1", "property": "relaxed structure and formation energy", "method": {"name": "r²SCAN+rVV10", "program": "dft", "known_error": "On molecular and organic crystals with hydrogen in our tests, none with a Hubbard U, it put 14 formation energies 0.1 eV per atom below their measured enthalpies, and made volumes 5% too small, on average. Its competing phases and elements may have used any of our builds. Put on one zero, their energies agreed within 0.13 meV per atom in nine of ten, but about one magnetic run in fifty ended in another state."}, "notes": ["The hull is built from a list of measured and predicted phases of these elements, in the same method. Most of those were relaxed by a learned potential and then loosely by DFT, which in a few left the potential's cell as it was.", "The formation energy leaves out zero-point energy, which matters with so much hydrogen.", "The cohesive energy is relative to free atoms, and not to free molecules.", "An organic compound can lie far above the hull and still keep, since its bonds change only over high barriers.", "The groups are judged by their atoms' distances, and leave out bonds to metals.", "A label such as C1 counts that element's sites, in the structure's order.", "The formation energy is relative to graphite, H₂ molecules, O₂ molecules, N₂ molecules, orthorhombic S₈ and Cl₂ molecules.", "Our list of phases has no other structure of this formula, so none was compared.", "In a crystal of molecules, the gap in r²SCAN+rVV10 was typically 35 to 45% narrower than by G₀W₀ in our tests."], "structure": {"cell": {"a": 5.968, "b": 9.247, "c": 11.843, "alpha": 102.22, "beta": 96.03, "gamma": 93.67}, "sites": [["C", "2i", 0.0138, 0.3997, 0.2713], ["C", "2i", 0.0242, 0.8051, 0.0478], ["C", "2i", 0.0252, 0.7102, 0.1419], ["C", "2i", 0.0666, 0.313, 0.1679], ["C", "2i", 0.0854, 0.7151, 0.9332], ["C", "2i", 0.1946, 0.5422, 0.7279], ["C", "2i", 0.1893, 0.92, 0.6013], ["C", "2i", 0.2956, 0.6569, 0.9296], ["C", "2i", 0.3224, 0.927, 0.181], ["C", "2i", 0.3506, 0.5697, 0.8274], ["C", "2i", 0.4343, 0.1488, 0.4186], ["C", "2i", 0.4719, 0.9698, 0.7687], ["H", "2i", 0.0372, 0.593, 0.1054], ["H", "2i", 0.0908, 1.0062, 0.6446], ["H", "2i", 0.1307, 0.2777, 0.8179], ["H", "2i", 0.1333, 0.4228, 0.3497], ["H", "2i", 0.1243, 0.8118, 0.6158], ["H", "2i", 0.1649, 0.9147, 0.5079], ["H", "2i", 0.1946, 0.0692, 0.0122], ["H", "2i", 0.2292, 0.2677, 0.1657], ["H", "2i", 0.2567, 0.1204, 0.3835], ["H", "2i", 0.3322, 0.0198, 0.8112], ["H", "2i", 0.4193, 0.6804, 1.0066], ["H", "2i", 0.4536, 0.1446, 0.5104], ["H", "2i", 0.5112, 0.5215, 0.8246], ["H", "2i", 0.4824, 0.2636, 0.411], ["H", "2i", 0.4874, 0.8625, 0.7943], ["O", "2i", 0.1914, 0.1459, 0.9637], ["N", "2i", 0.1968, 0.9318, 0.0882], ["N", "2i", 0.4273, 0.9566, 0.6443], ["S", "2i", 0.2652, 0.7815, 0.2511], ["Cl", "2i", 0.2629, 0.431, 0.6008]], "relaxed_in": "r²SCAN+rVV10", "before_relaxation": {"source": "a measured one from the Crystallography Open Database", "space_group": "P-1", "cell": {"a": 6.119, "b": 9.386, "c": 11.977, "alpha": 103.47, "beta": 97.27, "gamma": 93.32}, "sites": [["C", "2i", 0.0197, 0.4084, 0.2718], ["C", "2i", 0.0247, 0.8031, 0.0461], ["C", "2i", 0.0269, 0.7128, 0.1387], ["C", "2i", 0.0688, 0.3203, 0.1691], ["C", "2i", 0.0829, 0.7121, 0.9318], ["C", "2i", 0.1858, 0.538, 0.7278], ["C", "2i", 0.1896, 0.9151, 0.6038], ["C", "2i", 0.2897, 0.6577, 0.928], ["C", "2i", 0.3223, 0.9245, 0.1793], ["C", "2i", 0.3409, 0.5694, 0.8265], ["C", "2i", 0.4407, 0.1473, 0.417], ["C", "2i", 0.4737, 0.9727, 0.7703], ["H", "2i", 0.0308, 0.6071, 0.1022], ["H", "2i", 0.102, 0.9904, 0.643], ["H", "2i", 0.1081, 0.2749, 0.8236], ["H", "2i", 0.1253, 0.4311, 0.3402], ["H", "2i", 0.1473, 0.8206, 0.6203], ["H", "2i", 0.1619, 0.9058, 0.5199], ["H", "2i", 0.183, 0.076, 0.006], ["H", "2i", 0.2088, 0.2817, 0.168], ["H", "2i", 0.2842, 0.1191, 0.386], ["H", "2i", 0.3469, 0.011, 0.808], ["H", "2i", 0.3968, 0.6814, 0.9958], ["H", "2i", 0.4651, 0.1472, 0.4995], ["H", "2i", 0.481, 0.5309, 0.8249], ["H", "2i", 0.4822, 0.246, 0.4081], ["H", "2i", 0.4959, 0.8751, 0.7859], ["O", "2i", 0.1874, 0.1473, 0.9664], ["N", "2i", 0.1949, 0.9303, 0.0882], ["N", "2i", 0.4243, 0.9573, 0.6459], ["S", "2i", 0.2708, 0.7788, 0.2454], ["Cl", "2i", 0.2513, 0.4256, 0.601]]}}, "values": {"formation_energy_eV_per_atom": -0.117, "energy_above_hull_meV_per_atom": 232, "cohesive_energy_eV_per_atom": 4.63, "band_gap_eV": 3.33, "gap_is_direct": false, "least_direct_gap_eV": 3.36, "density_g_per_cm3": 1.42, "volume_Å3_per_atom": 9.89, "magnetic_order": "none", "covalent_groups_of_non_metals_per_formula_unit": {"C12H15ClN2OS": 1}, "dimensions_of_bonding": 0, "is_polar": false, "nearest_neighbours_Å": {"H–O": 1.0, "C–H": 1.08, "C–N": 1.27, "C–C": 1.39, "C–O": 1.39, "C–Cl": 1.74, "C–S": 1.76}, "neighbours": {"C1, C4, C8 and C10": "1 H at 1.08 to 1.09 Å and 2 C at 1.39 to 1.40 Å (C–C–C 119 to 121°)", "C2": "1 O at 1.39 Å, 1 N at 1.47 Å and 2 C at 1.53 and 1.56 Å", "C3": "2 H at 1.09 Å (109° apart), 1 C at 1.56 Å and 1 S at 1.81 Å (C–C–S 108°)", "C5": "3 C (1 at 1.39, 1 at 1.40 and 1 at 1.53 Å)", "C6": "2 C at 1.39 Å (121° apart) and 1 Cl at 1.74 Å", "C7 and C11": "3 H at 1.09 to 1.11 Å and 1 N at 1.45 Å", "C9": "1 N at 1.27 Å, 1 C at 1.49 Å (N–C–C 125°) and 1 S at 1.76 Å", "C12": "2 H at 1.10 Å (106° apart), 1 N at 1.45 Å and 1 C at 1.49 Å (N–C–C 111°)", "H1, H2, H3, H4, H5, H6, H8, H9, H10, H11, H12, H13, H14 and H15": "1 C at 1.08 to 1.11 Å", "H7": "1 O at 1.00 Å, facing 1 N at 1.71 Å (O–H···N 177°)", "O": "1 H at 1.00 Å and 1 C at 1.39 Å", "N1": "2 C at 1.27 and 1.47 Å (114° apart)", "N2": "3 C at 1.45 Å", "S": "2 C at 1.76 and 1.81 Å (90° apart)", "Cl": "1 C at 1.74 Å"}, "lowest_mixture_of_other_formulas": [{"formula": "C", "share_of_atoms": 0.336}, {"formula": "CH4", "space_group": "I-43m", "share_of_atoms": 0.195, "formation_energy_eV_per_atom": -0.258, "structure_is_from": "the Materials Project"}, {"formula": "NH4Cl", "space_group": "P-43m", "share_of_atoms": 0.188, "formation_energy_eV_per_atom": -0.706, "structure_is_from": "the Materials Project"}, {"formula": "(NH4)2S", "space_group": "Fm-3m", "share_of_atoms": 0.129, "formation_energy_eV_per_atom": -0.377, "structure_is_from": "OQMD"}, {"formula": "H2O", "space_group": "R-3", "share_of_atoms": 0.094, "formation_energy_eV_per_atom": -1.067, "structure_is_from": "the Materials Project"}, {"formula": "(NH4)2S5", "space_group": "P2_1/c", "share_of_atoms": 0.059, "formation_energy_eV_per_atom": -0.3, "structure_is_from": "the Materials Project"}], "energy_above_that_mixture_meV_per_atom": 232}, "measured": ["Measured at an unlisted temperature: a = 6.119 Å, b = 9.386 Å, c = 11.977 Å, α = 103.47°, β = 97.27° and γ = 93.32° (Acta Crystallographica E, 2002; COD 2201524). The relaxed volume is 4.3% smaller. In the measured cell, the relaxed fractional coordinates put every atom but H within 0.09 Å of its measured place, and every H within 0.21 Å. A measured place of H is often rough, above all where it was found with X-rays, which hardly see H and put it too near the atom that it is bonded to."], "notes_on_the_results": {"notes": ["DFT reaches this structure both by itself and after a learned potential has taken the relaxation's first steps. No distortion of lower symmetry was looked for, except any that an order of spins or orbitals brings, so the crystal may be unstable against one.", "The strongest bonds, judged by their lengths, form separate C₁₂H₁₅ON₂SCl groups, and the shortest contact between those is H–N at 1.71 Å. Between atoms other than H it is O–N at 2.71 Å.", "No moments survive from a start with parallel spins.", "The band gap is indirect, from the zone-boundary point k = (0.5, 0.5, −0.5) to a point near k = (0.33, −0.19, 0.13). The least direct gap lies at a point near k = (0.38, −0.21, 0.15). Here k is in the reciprocal axes of the conventional cell."]}, "run_times": {"relaxation_and_ground_state": ["The learned potential PET-MAD, first guess at the structure, which DFT may not use (64 atoms): 28 s on 4 vCPUs (Intel Xeon).", "r²SCAN+rVV10 single point, 2 runs (64 atoms, 16 k-points, spin-polarised): 17 to 27 s each on 16 vCPUs (Intel Xeon).", "r²SCAN+rVV10 relaxation, 5 runs (64 atoms): from 19 s (72 k-points, 2 steps) to 60 s (16 k-points, 16 steps) on 16 vCPUs, summing to 2.8 min.", "r²SCAN+rVV10 single point with band energies, 3 runs (64 atoms, 16 k-points): from 18 s (bands at 82 k-points) to 20 s (bands at 15 k-points) on 16 vCPUs, summing to 56 s.", "Together these used 74 vCPU-minutes."]}}